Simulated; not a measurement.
{"property": "capture of carriers at a defect's level", "host": "diamond", "formula": "C", "space_group": "Fd-3m", "defect": "an interstitial C", "symbol": "C_i", "level": "(-1/-2)", "method": "Every value is calculated by DFT, and not measured, in our plane-wave PAW DFT code. Each is under its method's name: the screened hybrid HSE06; DD-r²SCAN, which is r²SCAN with a share of 1/ε∞ = 0.173 of unscreened exact exchange; the middle-range hybrid HISS; or plain r²SCAN, whose gap is too narrow. The cell has 216 sites, on r²SCAN's lattice, with a shifted 2×2×2 k-mesh and smooth cutoffs centred on 390 eV (HSE06, DD-r²SCAN, HISS and r²SCAN). Each charge's start came from a search of many sites, shapes and spins in r²SCAN and HSE06, on an earlier build. HSE06 relaxed those starts. To find two states that a downhill path joins, one charge's structure is then given the other charge and relaxed. Each method relaxed both states at those spins, and followed each along the line through the minima, with closed shells kept unpolarised. Lower electronic states were searched for at both minima's structures, and not at the other points. The points take a looser SCF tolerance than the default, which moved a test's energy by under 0.2 meV. Where the carrier leaves its orbital on the defect, the difference of the two curves is extended as a straight line. Levels have Kumagai and Oba's correction (Phys. Rev. B 89, 195205), and count from that method's own band edges. Cross-sections follow Alkauskas, Yan and Van de Walle (Phys. Rev. B 90, 075202), on each method's anharmonic curves. All take HSE06's electron–phonon coupling with the bands within 26 meV of the edge, uncorrected for the cell's charge, and a point charge's Sommerfeld factor at HSE06's harmonic mean mass. That analysis is by our own code. There is no spin–orbit coupling, dispersion term, vibrational entropy or narrowing of the gap by vibrations.", "lab_check": {"result": "This kind missed most of the marks that were set before it was compared with measurements. Only its levels passed. The figures are HSE06's, mostly for Si, Ge and GaN, and no gate oxide or silicon nitride was checked.", "levels": "Passed in HSE06 and DD-r²SCAN, and missed in the other two. 55 of 57 were found, and missed by 0.13 eV on average (10% of the gap), and by up to 0.67. DD-r²SCAN's missed by 0.13, HISS's by 0.18 and r²SCAN's by 0.28. Differences within a host missed by 0.14 eV, which is 90% of their mean size, though those over 0.2 eV had the right sign in 93% of pairs. The only three in oxides (Ga₂O₃ and ZnO) were all about 0.4 eV too shallow (34 to 71% of their depth). HSE06's gaps of GaN and AlN are 8% too narrow, and the other hybrids' 5 to 16% too wide. Oxides' gaps may be further off.", "relaxation_energies": "Missed. 20 were too large by 0.17 eV on average (53% of the measured mean), as an offset and not a factor, and the other hybrids' were larger still. In GaN about 0.07 eV of that comes from how the measured ones are defined. Changes within a host were good to 28%, and those over 0.1 eV had the right sign in 96% of pairs. Ten phonon energies were 37% too low, largely as they leave out the ions beyond the cell.", "light": "Missed. All 16 energies were too low, by 0.45 eV on average (17%; DD-r²SCAN's missed by 12% and HISS's by 11%) and by up to 1.3 in ZnO, though changes over 0.2 eV within a host all had the right sign. Ten widths in GaN were within 11% on average, but their order was unreliable.", "cross_sections": "Missed badly. 30 of 44 got a value. The 16 that release under three times their relaxation energy were off by a median factor of 10, and by up to 10⁵. The other 14 were off by a median factor of about 6,000, and by up to 10¹⁰ or more, nearly all too low, as were all 7 at attractive centres.", "barriers": "Missed. The cross-sections' own had a value for only 11, which missed by 0.02 eV on average, or as much as their size. Of the 16 classical barriers on the curves, 8 were under 0.1 eV, and the rest were 0.12 to 2.3 eV. So a high barrier or a small cross-section here doesn't show that the real capture is slow."}, "known_error": "A random sample, of 69 levels of 25 defects, was repeated in HSE06 in a cell about twice as large, at one k-point. In gaps over 2 eV the levels moved by 0.3% of the gap on average, the relaxation energies by 1.5% of their mean and the barriers by 5% of theirs. In narrower gaps those were 1.3%, 7% and 27%, the last mostly in a few cases. Cross-sections typically moved under twofold, but at worst by over 10⁵ (in Ge). By the later, fuller set of those repeats, about one in nine distances between the minima, and one in seven Huang–Rhys factors, moved by 10% or more. Searching 26 crossings in all coordinates changed their barriers by about 20% of their mean, and lowered 5 by over 0.1 eV. In a small cell, VASP's HSE06 repeated 172 sums of the two relaxation energies to 0.3% of their mean in the wider gaps, and to 0.5% in the narrower. In one more it ended in another electronic state, and was 55% higher. A barrier that rests on an extended curve is rough. Searching 61 defects again, with three times the random moves, found a lower state at 7 of their 183 stable charges (4%).", "definitions": "Q is the mass-weighted distance along the straight line from the higher charge's minimum (x = 0) to the lower's (x = 1). A charge's relaxation energy is its energy at the other's structure above its own minimum. Its phonon energy is from the cell's curvature along Q about that minimum, and its Huang–Rhys factor counts the phonons in its relaxation. A barrier on the curves is the least classical energy at which the two states meet, with the carrier at its band's edge. Tunnelling or a crossing off the line can make a real activation energy far lower, and a repulsive centre's field adds to it. Marcus's is (released − λ)²/4λ, for the mean relaxation energy λ, where the two are within twofold. A capture is inverted if it releases more than the final charge's relaxation energy. Light's energies are vertical ones, between the level and that band's edge. They're given where they lie in the gap and both charges keep the carrier on the defect, and don't show that it glows. A width is at half height, for a Gaussian. It takes one vibration along the line for all those in the cell, and so is narrower than they would give wherever soft and stiff ones both take part. A cross-section is for direct capture by many phonons alone, into one final structure, and is the coefficient over √(3kT/m), with the density-of-states mass. It leaves out capture through excited or hydrogen-like states, other vibrations, Auger capture and light, so a real one can be far larger. The carrier is taken to be in its band, though many oxides trap holes by themselves. A host's atom between the sites, with an empty site beside it, has sometimes just swung aside by about 1 Å, with its bonds whole. A small v is a vacancy.", "notes_with_values_in_HSE06_unless_they_name_another_method": ["Some of these results are doubtful; see the notes after them."], "band_gap_eV": {"HSE06": 5.29, "DD-r²SCAN": 5.59, "HISS": 6.02, "r²SCAN": 4.36}, "level_above_valence_band_eV": {"HSE06": 5.39, "DD-r²SCAN": 5.62, "HISS": 6.06, "r²SCAN": 4.73}, "distance_between_the_minima_u½Å": {"HSE06": 0.44, "DD-r²SCAN": 0.22, "HISS": 0.22, "r²SCAN": 0.21}, "longest_move_of_an_atom_Å": {"HSE06": 0.04, "DD-r²SCAN": 0.02, "HISS": 0.02, "r²SCAN": 0.02}, "states": [{"charge": -1, "net_spin_μB": 1, "structure_in_HSE06": "One C lies 0.65 Å from a 4-fold site of C, with 3 C at 1.29 to 1.40 Å. Of the host's other atoms, these have drawn apart: C–C from 1.54 to 2.21 Å and C–C from 1.54 to 2.21 Å.", "relaxation_energy_eV": {"HSE06": 0.07, "DD-r²SCAN": 0.06, "HISS": 0.06, "r²SCAN": 0.05}, "phonon_energy_meV": {"HSE06": 74, "DD-r²SCAN": 97, "HISS": 98, "r²SCAN": 96}, "Huang_Rhys_factor": {"HSE06": 0.91, "DD-r²SCAN": 0.58, "HISS": 0.59, "r²SCAN": 0.52}}, {"charge": -2, "net_spin_μB": 0, "structure_in_HSE06": "One C lies 0.65 Å from a 4-fold site of C, with 3 C at 1.30 to 1.40 Å. Of the host's other atoms, these have drawn apart: C–C from 1.54 to 2.21 Å and C–C from 1.54 to 2.21 Å.", "relaxation_energy_eV": {"HSE06": 0.13, "DD-r²SCAN": 0.05, "HISS": 0.06, "r²SCAN": 0.05}, "phonon_energy_meV": {"HSE06": 76, "DD-r²SCAN": 96, "HISS": 97, "r²SCAN": 94}, "Huang_Rhys_factor": {"HSE06": 1.7, "DD-r²SCAN": 0.57, "HISS": 0.58, "r²SCAN": 0.51}}], "electron_capture": {"reaction": "C_i(-1) + e⁻ → C_i(-2)", "centre": "repulsive", "energy_released_eV": {"HSE06": -0.1, "DD-r²SCAN": -0.04, "HISS": -0.04, "r²SCAN": -0.37}, "barrier_rests_on_an_extended_curve_in": "HSE06", "barrier_on_the_curves_eV": {"DD-r²SCAN": 0.04, "HISS": 0.04}, "Marcus's_barrier_eV": {"HSE06": 0.1, "DD-r²SCAN": 0.04, "HISS": 0.04, "r²SCAN": 0.92}, "direct_multiphonon_cross_section_at_300_K_cm²": {"HSE06": 1.2e-19, "DD-r²SCAN": 7.8e-20, "HISS": 7.4e-20, "r²SCAN": "under 1e-24"}, "its_range_among_the_hybrids_in_decades": 0.2, "in_HSE06": {"coupling_eV_per_u½Å": 0.062, "coupling_taken_at": "C_i(-1)", "Sommerfeld_factor_at_300_K": 0.00065, "coefficient_at_300_K_cm³_per_s": 2.1e-12, "cross_section_cm²": {"150 K": 2.7e-21, "450 K": 7.4e-19}, "its_activation_energy_near_300_K_eV": 0.13}}, "hole_capture": {"reaction": "C_i(-2) + h⁺ → C_i(-1)", "centre": "attractive", "energy_released_eV": {"HSE06": 5.39, "DD-r²SCAN": 5.62, "HISS": 6.06, "r²SCAN": 4.73}, "barrier_rests_on_an_extended_curve_in": "HSE06 and r²SCAN", "barrier_on_the_curves_eV": {"HSE06": "over 2.5", "DD-r²SCAN": "over 2.5", "HISS": "over 2.5", "r²SCAN": "over 2.5"}, "Marcus's_barrier_eV": {"HSE06": "over 2.5", "DD-r²SCAN": "over 2.5", "HISS": "over 2.5", "r²SCAN": "over 2.5"}, "emitted_light_eV": {"DD-r²SCAN": 5.57, "HISS": 6.0}, "its_width_at_0_K_eV": {"DD-r²SCAN": 0.18, "HISS": 0.18}, "doubts_on_the_cross_section": "In HSE06 the capture releases over three times its relaxation energy, where one vibration gives far too little, and other routes usually take over. An attractive centre often captures much faster through its hydrogen-like states.", "direct_multiphonon_cross_section_at_300_K_cm²": {"HSE06": "under 1e-24", "DD-r²SCAN": "under 1e-24", "HISS": "under 1e-24", "r²SCAN": "under 1e-24"}, "in_HSE06": {"coupling_eV_per_u½Å": 0.051, "coupling_taken_at": "C_i(-1)", "Sommerfeld_factor_at_300_K": 32.0}}, "agreement_between_methods": {"the_level_lies": {"outside the gap": "HSE06, DD-r²SCAN, HISS and r²SCAN"}, "the_lower_barrier_on_the_curves_is": {"the electron's": "HSE06, DD-r²SCAN, HISS and r²SCAN"}, "the_electron's_capture_is": {"not inverted": "HSE06, DD-r²SCAN, HISS and r²SCAN"}, "the_hole's_capture_is": {"inverted": "HSE06, DD-r²SCAN, HISS and r²SCAN"}, "range_of_λ_among_the_hybrids_as_percent_of_its_mean": 62}, "atoms_in_HSE06": {"orbital_that_takes_the_carrier": "By Löwdin's projections at x = 0.5 and one k-point, which can make like atoms differ, it has 52% on C1 (mostly p) and 10% on C2 (mostly p), and 4% on the half of the atoms that is furthest from the defect.", "bonds_and_near_distances_that_change_most_Å_from_-1_to_-2": ["C4–C6 1.507 → 1.485", "C7–C11 1.507 → 1.485", "C8–C12 1.507 → 1.485", "C5–C3 1.507 → 1.485", "C10–C14 1.562 → 1.570", "C9–C13 1.562 → 1.570"], "columns": "atom | place at x = 0, in Å from the defect's middle | move to x = 1, in Å | moments at x = 0 and 1, in μB", "nearest_atoms": ["C1 | 0.00 0.00 0.00 | 0.00 0.00 0.00 | 0.27 0.00", "C2 | 0.00 1.29 0.00 | 0.00 0.00 0.00 | 0.26 0.00", "C3 | 0.91 -0.48 -0.96 | 0.02 -0.01 0.03 | 0.04 0.00", "C4 | -0.91 -0.48 0.96 | -0.02 -0.01 -0.03 | 0.04 0.00", "C5 | 1.81 -1.23 -0.02 | 0.01 -0.01 0.00 | 0.03 0.00", "C6 | -1.81 -1.22 0.02 | -0.01 -0.01 0.00 | 0.03 0.00", "C7 | 0.91 1.77 0.96 | 0.02 0.01 -0.03 | 0.04 0.00", "C8 | -0.91 1.77 -0.96 | -0.02 0.01 0.03 | 0.04 0.00", "C9 | 1.73 0.67 1.75 | 0.00 0.00 -0.02 | 0.01 0.00", "C10 | -1.73 0.67 -1.75 | 0.00 0.00 0.02 | 0.01 0.00", "C11 | 1.81 2.52 0.02 | 0.01 0.01 0.00 | 0.03 0.00", "C12 | -1.81 2.52 -0.02 | -0.01 0.01 0.00 | 0.03 0.00", "C13 | 2.66 1.54 2.66 | 0.00 0.00 -0.01 | 0.00 0.00", "C14 | -2.66 1.54 -2.66 | 0.00 0.00 0.01 | 0.00 0.00"]}, "curves_in_HSE06": {"columns": "x | Q in u½Å | the cell's energy in eV above its own minimum, of C_i(-1) | of C_i(-2). Brackets mark a point that the curve leaves out, as one charge's electrons are changing their state there or before it, and a dash one that wasn't obtained.", "points": ["-4.40 | -1.93 | 2.593 | (3.531)", "-3.21 | -1.41 | 1.395 | 2.191", "-2.09 | -0.92 | 0.597 | 1.204", "-1.00 | -0.44 | 0.139 | 0.516", "0.00 | 0.00 | 0.000 | 0.131", "0.25 | 0.11 | 0.009 | 0.074", "0.50 | 0.22 | 0.031 | 0.033", "0.75 | 0.33 | 0.050 | 0.008", "1.00 | 0.44 | 0.067 | 0.000", "2.03 | 0.89 | (0.144) | 0.143", "3.11 | 1.37 | – | 0.605", "4.19 | 1.84 | – | 1.405", "5.31 | 2.33 | – | 2.605"]}, "host_crystal": {"primitive_cell_Å": ["0.0000 1.7799 -1.7799", "-1.7799 -1.7799 0.0000", "0.0000 1.7799 1.7799"], "supercell_matrix": [[-3, 0, 3], [-3, 0, -3], [-3, -6, -3]], "nearest_image_Å": 10.7, "means_over_directions_in_r²SCAN": {"optical_permittivity": 5.78, "static_permittivity": 5.78}, "masses_of_one_band_and_valley_in_HSE06": {"electron": {"density_of_states": 0.48, "harmonic_mean": 0.37}, "hole": {"density_of_states": 0.61, "harmonic_mean": 0.33}}}, "notes_on_the_results": {"notes_with_values_in_HSE06_unless_they_name_another_method": ["This C_i(-2) lies 0.10 eV above the lowest that was found at that charge, and so is metastable. The level between the two charges' lowest states is at 5.29 eV from the valence band's edge.", "In HSE06, DD-r²SCAN, HISS and r²SCAN the level lies outside the gap, so one of the two charges would give up its carrier to a band."]}, "run_times": ["HSE06 relaxation and search for lower electronic states in our DFT code, 4 runs (217 atoms): 22 to 46 s each on one H100.", "HSE06 in our DFT code: both charges' relaxations, the points of both curves, and the searches for lower electronic states (217 atoms): 203 s on one H100.", "HSE06 relaxation of the perfect supercell, and band edges in the primitive cell, in our DFT code (216 atoms): 9 s on one H200.", "HSE06 electron–phonon couplings with the band edges in our DFT code (217 atoms): 128 s on one H100.", "DD-r²SCAN in our DFT code: both charges' relaxations, the points of both curves, and the searches for lower electronic states (217 atoms): 198 s on one H100.", "DD-r²SCAN relaxation of the perfect supercell, and band edges in the primitive cell, in our DFT code (216 atoms): 15 s on one H200.", "HISS in our DFT code: both charges' relaxations, the points of both curves, and the searches for lower electronic states (217 atoms): 246 s on one H100.", "HISS relaxation of the perfect supercell, and band edges in the primitive cell, in our DFT code (216 atoms): 27 s on one H200.", "r²SCAN in our DFT code: both charges' relaxations, the points of both curves, and the searches for lower electronic states (217 atoms): 1,024 s on 32 vCPUs (AMD EPYC 9755).", "r²SCAN relaxation of the perfect supercell, and band edges in the primitive cell, in our DFT code (216 atoms): 27 s on 32 vCPUs (Intel Xeon)."]}